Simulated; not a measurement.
{"formula": "FeIr2", "space_group": "Cmcm", "property": "plasma frequency and Fermi velocity", "method": {"name": "r²SCAN", "program": "The DFT code and BoltzTraP2 26.3.1", "known_error": "In our tests on 28 metals, its plasma frequencies missed the measured ones by 13% in the median and were mostly too high, most of all in the magnets Fe and FeSn, at 1.7 and 2.6 times the measured."}, "notes": ["BoltzTraP2 interpolated the bands from 2573 irreducible k-points. The sums over the Fermi surface are at 300 K, without spin–orbit coupling. The plasma frequency is Drude's, unscreened. All electrons are taken to have one mean free path λ, which isn't calculated. Correlations that make electrons heavier are left out.", "These are the figures of the magnetic order that is given, and can change much with that order.", "The remaining notes are on the crystal's structure and ground state.", "r²SCAN puts the magnetic metals Cr, Fe and Co too low in energy beside many of their compounds, so one that has been made can seem unstable, most of all where that element is among its competing phases.", "A non-collinear magnetic order, of which none was calculated, may be lower.", "r²SCAN can give a metal moments that are too large, or that the real one lacks, and can choose the wrong order."], "caution": "The crystal's structure or ground state is in some doubt; see the notes after the results.", "values": {"plasma_frequency_eV": 4.35, "rms_fermi_velocity_1e5_m_per_s": 3.38, "resistivity_times_mean_free_path_1e-16_ohm_m2": 10.0, "lowest_plasma_frequency_eV": 2.86, "highest_plasma_frequency_eV": 6.23, "resistivity_times_mean_free_path_along_best_axis_1e-16_ohm_m2": 5.66, "resistivity_times_mean_free_path_along_worst_axis_1e-16_ohm_m2": 17.9}, "structure": {"cell": {"a": 2.724, "b": 13.809, "c": 4.331}, "sites": [["Fe", "4c", 0, 0.1082, 0.25], ["Ir", "4c", 0, 0.4422, 0.25], ["Ir", "4c", 0, 0.7738, 0.25]], "relaxed_in": "r²SCAN", "starting_structure": "a calculated one from the Alexandria database"}, "ground_state": {"method": "r²SCAN", "program": "dft", "energy_above_hull_meV_per_atom": 96, "magnetic_order": "antiferromagnetic"}, "notes_on_the_results": {"notes": ["The plasma frequency is 6.23 eV along a, 3.10 along c and 2.86 along b, with a root mean square of 4.35. On their own k-mesh, these sums have 0.86 states per eV and atom at the Fermi level.", "The resistivity times λ is 5.66 × 10⁻¹⁶ Ω m² along a, 15.0 along c and 17.9 along b, with a harmonic mean of 10.0.", "The remaining notes are on the crystal's structure and ground state.", "Another structure of this formula, one from Alexandria in space group C2/m, lies 46 meV per atom below the crystal.", "In its magnetic order, a distortion strains the crystal by up to 0.2% and shifts atoms by up to 0.02 Å, which is averaged out in the structure that is given."]}, "run_times": {"this_property": ["r²SCAN single point with band energies, 14 runs (12 atoms, 640 k-points, spin-polarised): from 33 s (bands at 124 k-points) to 63 s (bands at 320 k-points) on 16 vCPUs (AMD EPYC), summing to 11 min.", "BoltzTraP2, band interpolation and Boltzmann transport, 4 runs (12 atoms): from 7 s (28 bands, 124 irreducible k-points) to 38 s (26 bands, 2,573 irreducible k-points) on 4 vCPUs (AMD EPYC), summing to 63 s.", "Together these used 3.0 vCPU-hours."]}}